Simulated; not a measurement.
{"formula": "BiIn2GaS6", "space_group": "P2_1/m", "property": "point defect", "of": {"defect": "Sn on Bi's site"}, "method": {"name": "r²SCAN+rVV10 supercell at one k-point, searched from several starting structures in PBEsol, corrected for its size, and set against HSE06's band edges", "program": "VASP 6.6.1, with our DFT code for the band edges and the permittivity, and pydefect 0.10.1 for the correction", "known_error": "Twenty donors' levels were 0.15 eV from measured ones on average, but the seven deeper than 0.1 eV were 0.4 off and the worst 1.4; formation energies were 0.5 eV off for Schottky and Frenkel pairs, nearly all in halides, and a like calculation of neutral oxygen vacancies was 0.8 eV off."}, "notes": ["Charges from +1 to −1 were calculated, in a supercell of 60 atoms whose images lie 11.2 Å apart. There, at one mean-value k-point, away from Γ, VASP relaxed nine defect structures with PBEsol, and then, with r²SCAN+rVV10, the best at each charge that the defect held. A relaxation stops, often at its first step in the second functional, once it is predicted to gain under 4 meV more in the first or 8 meV in the second, and that gain is counted. One that runs out of steps may have up to 50 meV left. The size correction (after Kumagai and Oba) uses a static permittivity of 13 to 25 by axis.", "The remaining notes are on the crystal's structure and ground state.", "Without spin–orbit coupling, the gap in r²SCAN+rVV10 of a compound of Pb, Bi or Po can be far wider than the real one, as it is in PbTe and Bi₂Te₃.", "With spin–orbit coupling a gap in r²SCAN+rVV10 is usually too narrow, so it needn't be nearer the real one than the gap without."], "caution": "Some of these results are doubtful; see the notes after them.", "structure": {"cell": {"a": 11.186, "b": 3.8, "c": 12.283, "beta": 116.81}, "sites": [["Bi", "2e", 0.0936, 0.25, 0.388], ["In", "2e", 0.2401, 0.25, 0.7764], ["In", "2e", 0.4498, 0.25, 0.3563], ["Ga", "2e", 0.6666, 0.25, 0.9058], ["S", "2e", 0.0109, 0.25, 0.7803], ["S", "2e", 0.2381, 0.25, 0.1309], ["S", "2e", 0.4584, 0.25, 0.7336], ["S", "2e", 0.6418, 0.25, 0.0769], ["S", "2e", 0.656, 0.25, 0.5688], ["S", "2e", 0.8593, 0.25, 0.396]], "relaxed_in": "r²SCAN+rVV10", "starting_structure": "a calculated one from the Materials Project"}, "values": {"host_band_gap_eV": 2.72, "stable_charges": [1, 0, -1], "transition_levels": [{"charges": "+1/0", "above_valence_band_eV": 1.03, "below_conduction_band_eV": 1.69}, {"charges": "0/-1", "above_valence_band_eV": 1.11, "below_conduction_band_eV": 1.61}], "formation_energy_with_fermi_level_at_valence_band_top_eV": {"+1": -0.34, "0": 0.69, "-1": 1.8}, "formation_energy_with_fermi_level_in_mid_gap_eV": 0.45, "growth_for_these_energies": {"favours_the_defect": "most", "chemical_potentials_from_elements_at_0_K_eV": {"Sn": -0.56, "Bi": -0.46}, "in_equilibrium_with": ["solid InGaS₃ from the Materials Project", "solid In₂S₃ from the Materials Project", "solid SnS₂ from the Materials Project", "solid Ga₂Sn₂S₅ from the Materials Project"]}, "unpaired_electrons": {"+1": 0, "0": 1, "-1": 0}, "capture_of_a_carrier": {"charge_before": 0, "captures": "electron", "zero_phonon_line_eV": 1.61, "relaxation_energy_eV": 0.4, "mean_phonon_energy_meV": 28, "huang_rhys_factor": 14.5, "classical_barrier_to_nonradiative_capture_eV": 0.9, "emission_peak_if_radiative_eV": 1.2, "emission_width_at_300_K_eV": 0.36}}, "ground_state": {"method": "r²SCAN+rVV10", "program": "our DFT code", "energy_above_hull_meV_per_atom": 0, "magnetic_order": "none"}, "notes_on_the_results": {"notes": ["Aligned by the mean electrostatic potential, HSE06's valence-band top lies 0.33 eV below r²SCAN+rVV10's, and its conduction-band bottom 0.17 eV above r²SCAN+rVV10's, whose gap is 2.22 eV with the supercell's settings. These values leave out spin–orbit coupling, which narrows the ground state's gap by 0.31 eV. Unless it is said below, a deep level stays put while those edges move, so its depth changes by that edge's shift.", "At a charge of −1, it has 7 S at 2.68 to 3.23 Å, where Bi had 7 S at 2.66 to 3.22 Å. At a charge of 0, with one unpaired electron and 34% of the atoms' spin on one Sn, it has 7 S at 2.58 to 3.33 Å, where Bi had 7 S at 2.66 to 3.22 Å. At a charge of +1, it has 5 S at 2.44 to 2.64 Å, where Bi had 7 S at 2.66 to 3.22 Å (of which 2 S are now 3.63 Å away), and lies 0.6 Å off the site.", "At a charge of 0 the defect can capture an electron from the conduction-band bottom, which frees 1.61 eV. The atoms then move, by 3.0 amu^½ Å in mass-weighted distance, and give 0.40 eV to phonons, so the emission peaks at 1.20 eV. Of that relaxation, 0.15 eV is the correction for the cell's size, mostly for the ions' polarisation beyond it. The motion and its forces are only those within the cell. By the forces that set off that motion, the phonons' mean energy is 28 meV, and so the Huang–Rhys factor is 14. That makes the band 0.25 eV wide at half its height in the cold, and 0.36 eV at 300 K. The two states' parabolas cross 0.90 eV up, which is the classical barrier to capture without light. Any error in HSE06's gap passes into these energies. Stiff modes rule the phonons' mean energy, so the Huang–Rhys factor is a lower bound. In our tests in GaN, this method's emission peaks were 0.15 to 0.9 eV too low.", "With the Fermi level less than 0.34 eV above the valence-band top, or less than 0.91 eV below the conduction-band bottom, its energy is below zero, so it would form until it had pushed the Fermi level back.", "The charge 0 is stable by only 0.04 eV, which is within this method's error, so it may not be stable at all. Only the nearest neighbours are listed, so longer bonds may be left out. In such a compound of Bi, HSE06's gap may be too wide as well as too narrow, and the levels' depths err with it. The edges' error also passes into the formation energies of charged states, and of those with a shallow or localised carrier."]}, "run_times": {"this_property": ["Our DFT code, r²SCAN single point, 2 runs (20 atoms): 8 s (24 k-points) and 22 s (84 k-points) on 4 vCPUs (AMD EPYC 9R45).", "Our DFT code, r²SCAN single point with band energies, 5 runs (20 atoms): from 17 s (24 k-points, bands at 45 k-points) to 27 s (24 k-points, bands at 57 k-points) on 4 vCPUs, summing to 1.8 min.", "Our DFT code, HSE06 single point with band energies (20 atoms, 20 k-points, bands at 5 k-points): 2.4 min on 32 vCPUs (AMD EPYC).", "Our DFT code, r²SCAN DFPT Γ-point phonons, permittivity and Born charges with their ground state (20 atoms, 40 k-points, further k-points of its own for the field's response): 2.2 min on 16 vCPUs (Intel Xeon).", "pydefect, finite-size charge corrections, 10 runs: 2 to 3 s each on 4 vCPUs, summing to 21 s.", "Its runs, timed or not, include those on the perfect crystal, and any on an element, but not those behind its hull of competing phases."]}}